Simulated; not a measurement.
{"formula": "Si3P4", "space_group": "P-43m", "property": "surface energy and band edges", "of": {"face": "(1 0 0)", "terminations": ["Si, with 2 P at 1.16 Å beneath it as cut", "2 P, with 2 Si at 1.38 Å beneath it as cut"]}, "method": {"name": "r²SCAN on a slab, with HSE06 for the band edges that are marked so", "program": "dft", "known_error": "In our tests on ten faces, ionisation energies were on average 0.4 eV off in HSE06 and 0.8 in r²SCAN, and up to 1.1 and 1.7 too low (MgO), and seven faces' affinities 0.3 and 0.4 eV off on average, and up to 0.9 and 1.2; the surface energy is untested."}, "notes": ["The band edges are the crystal's own, and leave out the face's states in the gap, which either side may hold.", "The cut breaks 7.7 Si–P (2.27 Å) bonds per nm², for the two new faces together.", "The slab's two sides differ, so its energy and stress are their means, and any pair of numbers is in the order of the terminations.", "The slab is bare and stoichiometric. A learned potential (PET-OMat) chose its cut and starting positions, from which r²SCAN relaxed it, with its middle held. A reconstruction may have been missed."], "values": {"mean_surface_energy_J_per_m2": 0.83, "ionisation_energy_eV": [5.06, 5.76], "electron_affinity_eV": [4.45, 5.15], "ionisation_energy_hse06_eV": [5.26, 6.01], "electron_affinity_hse06_eV": [4.25, 5.0], "empty_surface_states_below_conduction_bottom_eV": 0.1, "mean_tensile_surface_stress_averaged_over_directions_N_per_m": 1.1, "outer_atoms_move_out_from_slab_middle_A": [{"Si": -0.38}, {"P": 0.02}]}, "structure": {"cell": {"a": 5.083}, "sites": [["Si", "3c", 0, 0.5, 0.5], ["P", "4e", 0.2274, 0.2274, 0.2274]], "relaxed_in": "r²SCAN", "starting_structure": "a calculated one from the Alexandria database", "slab": {"atoms": 28, "thickness_A": 20.3, "surface_cell": {"a": 5.08, "b": 5.08, "gamma": 90.0}}}, "ground_state": {"method": "r²SCAN", "program": "dft", "energy_above_hull_meV_per_atom": 31, "magnetic_order": "none"}, "notes_on_the_results": {"notes": ["Relaxing forms new P–P bonds of 2.30 Å.", "Another cut of this face gives 0.77 J/m².", "The remaining notes are on the crystal's structure and ground state.", "At its size, the gap in r²SCAN is typically 20 to 40% too narrow, by our tests, and can be under half the real one."]}, "run_times": {"this_property": ["The learned potential PET-OMat, first guess at the structure, which DFT may not use (7 atoms): 14 s on 4 vCPUs (AMD EPYC).", "The learned potential PET-OMat, screening and relaxations of candidate slabs, 3 runs (at most 128 atoms): from 51 s (1 face) to 7.3 min (9 faces) on 16 vCPUs (Intel Xeon), summing to 9.3 min.", "r²SCAN single point, 17 runs: from 9 s (28 atoms, 36 k-points, cell with vacuum) to 2.4 min (84 atoms, 40 k-points, cell with vacuum) on 16 vCPUs (AMD EPYC), summing to 11 min.", "r²SCAN single point, 8 runs: from 6 s (7 atoms, 192 k-points) to 29 s (7 atoms, 1,672 k-points) on 4 vCPUs (AMD EPYC), summing to 2.1 min.", "r²SCAN single point, 6 runs: from 5 s (14 atoms, 112 k-points) to 48 s (7 atoms, 1,472 k-points) on 4 vCPUs, summing to 2.3 min.", "r²SCAN single point, 2 runs (cell with vacuum): 34 s (56 atoms, 16 k-points) and 81 s (28 atoms, 64 k-points) on 16 vCPUs.", "r²SCAN relaxation in a fixed cell, 4 runs (cell with vacuum): from 22 s (21 atoms, 25 k-points, 6 steps) to 2.2 min (56 atoms, 9 k-points, 9 steps) on 4 vCPUs, summing to 5.9 min.", "r²SCAN relaxation in a fixed cell (28 atoms, 36 k-points, cell with vacuum, 6 steps): 31 s on 16 vCPUs (AMD EPYC).", "r²SCAN relaxation in a fixed cell, 7 runs (cell with vacuum): from 16 s (28 atoms, 25 k-points, 6 steps) to 89 s (42 atoms, 36 k-points, 8 steps) on 16 vCPUs (AMD EPYC), summing to 5.1 min.", "r²SCAN single point with band energies, 3 runs (cell with vacuum): from 18 s (28 atoms, 36 k-points, bands at 24 k-points) to 99 s (84 atoms, 16 k-points, bands at 20 k-points) on 16 vCPUs (AMD EPYC), summing to 2.7 min.", "r²SCAN single point with band energies, 2 runs (7 atoms, bands at 1 k-point): 5 s (108 k-points) and 5 s (128 k-points) on 4 vCPUs (AMD EPYC).", "HSE06 single point with band energies (7 atoms, 108 k-points, bands at 2 k-points): 7 s on 16 vCPUs (AMD EPYC).", "HSE06 single point, 5 runs (cell with vacuum): from 26 s (21 atoms, 16 k-points) to 72 s (42 atoms, 9 k-points) on 16 vCPUs (AMD EPYC), summing to 4.4 min.", "Together these used 10 vCPU-hours.", "These runs were for 6 cuts of its faces together."]}}